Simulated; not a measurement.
{"formula": "Y6Rh2S", "space_group": "P2_1/c", "property": "orbital make-up of the electronic states", "method": {"name": "r²SCAN, with Löwdin's projections of the states", "program": "our DFT code", "known_error": "In our tests on 61 crystals, our DFT code and VASP agreed within 0.05 eV on a centre and 1 point on a share nine times in ten, but another choice of orbitals often changes a share by 10 to 60% of itself, and typically moves a centre by 0.1 eV, or by 0.3 for an early metal's d and 0.7 for a metal's p."}, "notes": ["Our DFT code projects the states on free atoms' orbitals, made orthogonal by Löwdin's method, and our own script averages over energy, so counts and shares are approximate.", "A shell's centre is the mean energy of the middle 80% of its filled states, over all its element's atoms, and its marks are the means around their 10% and 90% points. Its count includes its share of the bonds, so a formally empty shell has one too.", "Energies are from the Fermi level, and states are counted down to −12 eV, or −17 for Y 4d and S 3p. A shell may have gaps between its marks, so its centre is a mean and needn't be a level. Weight in a distant band can pull a mark far out, and the centre too.", "Densities of states are of both spins, and are converged to about 5%, except beside narrow peaks and in dips. Those at the Fermi level are averaged over about 0.1 eV, so beside a steep edge they take in its tail.", "The rest of the states lies in shells that aren't named, such as most elements' outer s, or in no orbital, as between the atoms. Most metals' empty p shells aren't projected on, so their neighbours' counts and shares take in part of that weight.", "The d shell of Y is wide enough to take in part of the neighbours' states, so its weight in the filled states and at the Fermi level can be too high."], "caution": "The crystal's structure or ground state is in some doubt; see the notes after the results.", "values": {"filled_shells": {"Y 4d": {"electrons_per_atom": 2.0, "centre_eV": -1.72, "lower_mark_eV": -4.4, "upper_mark_eV": -0.2}, "Rh 4d": {"electrons_per_atom": 8.4, "centre_eV": -2.48, "lower_mark_eV": -2.9, "upper_mark_eV": -1.9}, "S 3p": {"electrons_per_atom": 4.6, "centre_eV": -5.13, "lower_mark_eV": -5.4, "upper_mark_eV": -3.2}}, "states_at_the_fermi_level_per_eV_per_atom": 0.91, "mean_states_per_eV_per_atom_in_ranges_from_the_fermi_level": {"−1.5 to 0 eV": 0.66, "−0.3 to 0 eV": 0.83, "0 to 0.3 eV": 0.9, "0 to 1.5 eV": 0.87}, "shares_at_the_fermi_level_percent": {"Y 4d": 74, "Rh 4d": 8, "S 3p": 1, "the rest": 17}, "states_at_the_fermi_level_per_eV_per_atom_of_its_element": {"Y 4d": 1.01, "Rh 4d": 0.33, "S 3p": 0.067}}, "structure": {"cell": {"a": 6.57, "b": 7.139, "c": 11.687, "beta": 121.41}, "sites": [["Y", "4e", 0.1046, 0.0503, 0.2548], ["Y", "4e", 0.2559, 0.6691, 0.0756], ["Y", "4e", 0.4053, 0.1817, 0.0696], ["Rh", "4e", 0.314, 0.1108, 0.7688], ["S", "2a", 0, 0, 0]], "relaxed_in": "r²SCAN", "starting_structure": "a calculated one from the Alexandria database"}, "ground_state": {"method": "r²SCAN", "program": "our DFT code", "energy_above_hull_meV_per_atom": 60, "magnetic_order": "ferromagnetic", "kind_of_order_is_decided_in_this_method": false}, "notes_on_the_results": {"notes": ["Within 1.5 eV of the Fermi level the density of states, per eV and atom and averaged over about 0.1 eV, is highest (1.01) at the upper end of that range. Within 1.5 eV of the Fermi level it is lowest (0.32) at the lower end of that range.", "The remaining notes are on the crystal's structure and ground state.", "The magnetic order is undecided, since the lowest states are too close to rank with confidence. DFT often gives a metal weak moments that the real one lacks, so this one's may not be real."]}, "run_times": {"this_property": ["Our DFT code, r²SCAN single point with density of states, 2 runs (18 atoms, 630-point k-mesh for the density of states, spin-polarised): 4.0 min (120 k-points) and 9.1 min (384 k-points) on 16 vCPUs (Intel Xeon)."]}}